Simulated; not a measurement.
{"formula": "Y3RhIr2In2Sn", "space_group": "Amm2", "property": "orbital make-up of the electronic states", "method": {"name": "r²SCAN, with Löwdin's projections of the states", "program": "our DFT code", "known_error": "In our tests on 61 crystals, our DFT code and VASP agreed within 0.05 eV on a centre and 1 point on a share nine times in ten, but another choice of orbitals often changes a share by 10 to 60% of itself, and typically moves a centre by 0.1 eV, or by 0.3 for an early metal's d and 0.7 for a metal's p."}, "notes": ["Our DFT code projects the states on free atoms' orbitals, made orthogonal by Löwdin's method, and our own script averages over energy, so counts and shares are approximate.", "A shell's centre is the mean energy of the middle 80% of its filled states, over all its element's atoms, and its marks are the means around their 10% and 90% points. Its count includes its share of the bonds, so a formally empty shell has one too.", "Energies are from the Fermi level, and states are counted down to −12 eV, or −17 for Y 4d, In 5s, In 5p, Sn 5s and Sn 5p. A shell may have gaps between its marks, so its centre is a mean and needn't be a level. Weight in a distant band can pull a mark far out, and the centre too.", "Densities of states are of both spins, and are converged to about 5%, except beside narrow peaks and in dips. Those at the Fermi level are averaged over about 0.1 eV, so beside a steep edge they take in its tail.", "The rest of the states lies in shells that aren't named, such as most elements' outer s, or in no orbital, as between the atoms. Most metals' empty p shells aren't projected on, so their neighbours' counts and shares take in part of that weight.", "The d shell of Y is wide enough to take in part of the neighbours' states, so its weight in the filled states and at the Fermi level can be too high.", "These states are calculated without spin–orbit coupling, which would split In 5p, Ir 5d and Sn 5p."], "structure": {"cell": {"a": 3.895, "b": 13, "c": 7.501}, "sites": [["Y", "2a", 0, 0, 0], ["Y", "4d", 0, 0.2046, 0.385], ["Rh", "2a", 0, 0, 0.5832], ["Ir", "4e", 0.5, 0.1647, 0.0935], ["In", "4e", 0.5, 0.128, 0.7183], ["Sn", "2b", 0.5, 0, 0.3358]], "relaxed_in": "r²SCAN", "starting_structure": "a calculated one from the Open Quantum Materials Database"}, "values": {"filled_shells": {"Y 4d": {"electrons_per_atom": 2.0, "centre_eV": -2.58, "lower_mark_eV": -5.7, "upper_mark_eV": -0.4}, "Rh 4d": {"electrons_per_atom": 8.5, "centre_eV": -2.35, "lower_mark_eV": -3.9, "upper_mark_eV": -1.2}, "Ir 5d": {"electrons_per_atom": 8.2, "centre_eV": -2.36, "lower_mark_eV": -3.5, "upper_mark_eV": -1.2}, "In 5s": {"electrons_per_atom": 1.1, "centre_eV": -6.03, "lower_mark_eV": -7.7, "upper_mark_eV": -2.1}, "In 5p": {"electrons_per_atom": 2.1, "centre_eV": -2.74, "lower_mark_eV": -5.7, "upper_mark_eV": -0.4}, "Sn 5s": {"electrons_per_atom": 1.3, "centre_eV": -8.05, "lower_mark_eV": -9.2, "upper_mark_eV": -3.6}, "Sn 5p": {"electrons_per_atom": 2.7, "centre_eV": -3.2, "lower_mark_eV": -5.4, "upper_mark_eV": -0.5}}, "states_at_the_fermi_level_per_eV_per_atom": 0.64, "mean_states_per_eV_per_atom_in_ranges_from_the_fermi_level": {"−1.5 to 0 eV": 0.57, "−0.3 to 0 eV": 0.56, "0 to 0.3 eV": 0.77, "0 to 1.5 eV": 0.45}, "shares_at_the_fermi_level_percent": {"Y 4d": 36, "In 5p": 20, "Ir 5d": 15, "Sn 5p": 10, "Rh 4d": 8, "In 5s": 1, "Sn 5s": 1, "the rest": 9}, "states_at_the_fermi_level_per_eV_per_atom_of_its_element": {"Y 4d": 0.7, "Rh 4d": 0.49, "Ir 5d": 0.43, "In 5s": 0.034, "In 5p": 0.57, "Sn 5s": 0.033, "Sn 5p": 0.57}}, "ground_state": {"method": "r²SCAN", "program": "our DFT code", "energy_above_hull_meV_per_atom": 3, "magnetic_order": "none"}, "notes_on_the_results": {"notes": ["Within 1.5 eV of the Fermi level the density of states, per eV and atom and averaged over about 0.1 eV, is highest (0.99) at the lower end of that range. Within 1.5 eV of the Fermi level it is lowest (0.22) at +1.35 eV."]}, "run_times": {"this_property": ["Our DFT code, r²SCAN single point with density of states (9 atoms, 324 k-points, 1,700-point k-mesh for the density of states): 37 s on 16 vCPUs (AMD EPYC)."]}}